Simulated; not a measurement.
{"material": "HfOs on N-terminated diamond(001)", "family": "contacts to diamond", "design": {"semiconductor": "diamond", "face": "(001)", "contact": "HfOs", "termination": "N"}, "name": "HfOs on N-terminated diamond(001)", "semiconductor": "diamond", "semiconductor_face": "(001)", "contact": "HfOs", "contact_structure": "relaxed from COD 1523505", "contact_space_group": "Pm-3m", "spin": "none, so any magnetic order is left out", "terminating_element": "N", "segregated_element": null, "method": "Periodic cells of alternating semiconductor and contact, each with two interfaces and its own orientation of the contact, which takes the strain. The learned potential PET-MAD chose each cell's endings and arrangement. Our DFT code then relaxed all but the semiconductor's middle in r²SCAN (PAW, 480 eV). A barrier joins r²SCAN's Fermi level to the bulk's HSE06 band edges through the electrostatic potential in that middle, with spin–orbit coupling in the valence edge. It and the interface energy are means of the cell's two interfaces. The interface energy is against the bulk semiconductor and the strained contact, whose strain energy is the learned potential's, at the chemical potentials given, which are in the middle of any range that is left free, and against the pure element for any added atoms. That with no reservoir has each cell at the potentials that favour it least, of those that the two crystals allow. A relaxation has settled once its forces are under 0.12 eV/Å and the next step promises under 0.03 eV, or once they are under 0.35 eV/Å and two steps have gained under 0.03 eV.", "check_against_measurements": {"summary": "This method failed its comparison with measurements on such contacts. Against published hole barriers of 38 contacts on bare or terminated diamond, it was 0.62 eV off (root mean square), and 0.31 eV too high on average. The difference between two contacts or terminations was 0.66 eV off, which ties with the 0.67 eV of predicting none. Compounds and interface energies are unchecked. That comparison came before terminated faces were made to keep their order, and a rerun of most of those cases was no better. The calculated gap is 5.30 eV, against a measured 5.47 (as quoted by Baumann and Nemanich, Journal of Applied Physics 83, 2072, 1998). So these values are this method's, and aren't known to be a real contact's.", "properties": {}}, "notes": ["with one cell, the barrier is that of the arrangement found, and another search could give a different one", "every interface is clean and at 0 K; the search lets the outer 3 to 4 Å of each crystal mix, which for a reactive metal can take up most or all of the contact, as that may be only 11 Å thick", "the search is short and can miss the lowest arrangement, and the barriers have no image lowering or band bending", "the k-mesh is shifted to leave out the zone's centre, so states at a band's very edge aren't sampled; a negative barrier means that the Fermi level lies in the band, and its size is rough", "VASP supplied the band edges' small steps from the k-mesh to the true extrema, and the spin–orbit shift", "each face has one terminating atom for each of its outer atoms, and the search favoured arrangements that keep that layer on it under the contact"], "electron_barrier_eV": 3.28, "hole_barrier_eV": 2.02, "hse06_band_gap_eV": 5.3, "interface_energy_J_per_m2": 1.9, "interface_energy_with_no_reservoir_J_per_m2": 2.51, "values_are": "means over the cells", "cells_without_a_result": 0, "barrier_standard_error_eV": 0.17, "barrier_standard_error_is": "from the 0.17 eV by which such a contact's cells usually scatter", "chemical_potentials_against_the_elements_eV": {"C": 0.0, "Hf": -0.77, "Os": -0.77}, "cells": [{"contact_face": "(100)", "contact_strains_percent": [-1.8, -1.8], "area_angstrom2": 50.7, "formula": "C152Hf25N16Os20", "electron_barrier_eV": 3.28, "hole_barrier_eV": 2.02, "interface_energy_J_per_m2": 1.9, "k_mesh": [4, 4, 1], "largest_force_eV_per_angstrom": 0.276, "relaxation_settled": true, "thickest_mixed_layer_angstrom": 0.0, "contact_atoms": 45, "contact_atoms_over_3.6_angstrom_from_the_semiconductors": 35, "structure_from_the_learned_potential": {"lattice_angstrom": [[5.035, 5.035, 0.0], [-5.035, 5.035, 0.0], [-1.52, -1.979, 34.503]], "species": ["Hf", "Hf", "Hf", "Hf", "Hf", "Os", "Os", "Os", "Os", "Os", "Hf", "Hf", "Hf", "Hf", "Hf", "N", "N", "N", "N", "N", "N", "N", "N", "C", "C", "C", "C", "C", "C", "C", "C", "C", "C", "C", "C", "C", "C", "C", "C", "C", "C", "C", "C", "C", "C", "C", "C", "C", "C", "C", "C", "C", "C", "C", "C", "C", "C", "C", "C", "C", "C", "C", "C", "C", "C", "C", "C", "C", "C", "C", "C", "C", "C", "C", "C", "C", "C", "C", "C", "C", "C", "C", "C", "C", "C", "C", "C", "C", "C", "C", "C", "C", "C", "C", "C", "C", "C", "C", "C", "C", "C", "C", "C", "C", "C", "C", "C", "C", "C", "C", "C", "C", "C", "C", "C", "C", "C", "C", "C", "C", "C", "C", "C", "C", "C", "C", "C", "C", "C", "C", "C", "C", "C", "C", "C", "C", "C", "C", "C", "C", "C", "C", "C", "C", "C", "C", "C", "C", "C", "C", "C", "C", "C", "C", "C", "C", "C", "C", "C", "C", "C", "C", "C", "C", "C", "C", "C", "C", "C", "C", "C", "C", "C", "C", "C", "N", "N", "N", "N", "N", "N", "N", "N", "Hf", "Hf", "Hf", "Hf", "Hf", "Os", "Os", "Os", "Os", "Os", "Hf", "Hf", "Hf", "Hf", "Hf", "Os", "Os", "Os", "Os", "Os", "Hf", "Hf", "Hf", "Hf", "Hf", "Os", "Os", "Os", "Os", "Os"], "cartesian_positions_angstrom": [[1.005, 1.719, -13.08], [-0.991, 5.76, -13.079], [-2.012, 2.739, -13.074], [2.027, 4.738, -13.073], [0.008, 8.775, -13.048], [1.011, 6.752, -11.447], [-2.035, 7.765, -11.44], [4.032, 5.756, -11.441], [-2.995, 4.746, -11.432], [0.002, 3.739, -11.425], [-0.979, 5.86, -9.794], [0.991, 1.63, -9.789], [-2.052, 2.757, -9.77], [2.046, 4.697, -9.756], [0.005, 8.787, -9.463], [-3.906, 5.087, -8.013], [-1.126, 7.491, -8.008], [3.696, 5.011, -7.979], [1.326, 2.58, -7.966], [1.339, 7.599, -7.972], [-1.318, 4.991, -7.944], [1.196, 5.069, -7.914], [-1.197, 2.504, -7.91], [-2.481, 7.559, -7.167], [-2.552, 5.031, -7.153], [4.983, 5.051, -7.131], [0.027, 2.544, -7.119], [2.487, 5.037, -7.112], [0.054, 7.54, -7.132], [-2.486, 2.522, -7.109], [-0.022, 5.022, -7.113], [-2.521, 6.301, -6.252], [2.531, 3.769, -6.224], [-0.002, 1.268, -6.224], [-2.529, 3.786, -6.218], [0.003, 8.812, -6.218], [2.519, 6.295, -6.21], [0.008, 6.29, -6.221], [0.006, 3.78, -6.208], [1.256, 8.814, -5.331], [-1.256, 1.264, -5.334], [-3.773, 6.293, -5.347], [-1.26, 6.298, -5.353], [3.784, 3.774, -5.336], [1.257, 6.289, -5.331], [-1.261, 3.787, -5.336], [1.265, 3.77, -5.329], [-3.778, 5.039, -4.445], [1.256, 2.514, -4.448], [-1.263, 7.552, -4.447], [-1.254, 5.044, -4.446], [3.778, 5.035, -4.446], [-1.258, 2.521, -4.448], [1.258, 7.551, -4.443], [1.263, 5.035, -4.443], [0.0, 0.0, -3.561], [0.0, 2.518, -3.561], [-2.518, 2.518, -3.561], [-2.518, 5.036, -3.561], [2.518, 2.518, -3.561], [2.518, 5.036, -3.561], [0.0, 5.036, -3.561], [0.0, 7.553, -3.561], [0.0, 1.259, -2.67], [0.0, 3.777, -2.67], [-2.518, 3.777, -2.67], [-2.518, 6.294, -2.67], [2.518, 3.777, -2.67], [2.518, 6.294, -2.67], [0.0, 6.294, -2.67], [0.0, 8.812, -2.67], [-3.777, 3.777, -1.78], [1.259, 1.259, -1.78], [-1.259, 1.259, -1.78], [-1.259, 3.777, -1.78], [-1.259, 6.294, -1.78], [3.777, 3.777, -1.78], [1.259, 3.777, -1.78], [1.259, 6.294, -1.78], [-3.777, 5.036, -0.89], [1.259, 2.518, -0.89], [-1.259, 2.518, -0.89], [-1.259, 5.036, -0.89], [-1.259, 7.553, -0.89], [3.777, 5.036, -0.89], [1.259, 5.036, -0.89], [1.259, 7.553, -0.89], [-2.518, 2.518, 0.0], [-2.518, 5.036, 0.0], [0.0, 0.0, 0.0], [0.0, 2.518, 0.0], [0.0, 5.036, 0.0], [0.0, 7.553, 0.0], [2.518, 2.518, 0.0], [2.518, 5.036, 0.0], [-2.518, 3.777, 0.89], [-2.518, 6.294, 0.89], [0.0, 1.259, 0.89], [0.0, 3.777, 0.89], [0.0, 6.294, 0.89], [0.0, 8.812, 0.89], [2.518, 3.777, 0.89], [2.518, 6.294, 0.89], [-1.259, 1.259, 1.78], [-1.259, 3.777, 1.78], [-3.777, 3.777, 1.78], [1.259, 1.259, 1.78], [1.259, 3.777, 1.78], [1.259, 6.294, 1.78], [-1.259, 6.294, 1.78], [3.777, 3.777, 1.78], [-1.259, 2.518, 2.67], [-1.259, 5.036, 2.67], [-3.777, 5.036, 2.67], [1.259, 2.518, 2.67], [1.259, 5.036, 2.67], [1.259, 7.553, 2.67], [-1.259, 7.553, 2.67], [3.777, 5.036, 2.67], [0.0, 0.0, 3.561], [0.0, 2.518, 3.561], [-2.518, 2.518, 3.561], [-2.518, 5.036, 3.561], [2.518, 2.518, 3.561], [2.518, 5.036, 3.561], [0.0, 5.036, 3.561], [0.0, 7.553, 3.561], [2.512, 3.777, 4.448], [-0.002, 3.779, 4.448], [2.517, 6.298, 4.446], [-0.003, 1.256, 4.445], [-2.523, 6.294, 4.444], [0.003, 6.294, 4.445], [-0.004, 8.815, 4.446], [-2.516, 3.771, 4.444], [1.261, 6.303, 5.336], [-1.261, 6.29, 5.332], [-3.777, 3.779, 5.329], [-1.26, 3.774, 5.338], [1.255, 3.78, 5.345], [-1.263, 8.811, 5.337], [3.776, 6.29, 5.337], [1.254, 1.262, 5.34], [1.263, 5.051, 6.225], [-1.256, 5.028, 6.222], [-1.268, 2.511, 6.227], [1.251, 7.563, 6.23], [3.778, 5.033, 6.23], [1.252, 2.518, 6.235], [-1.264, 7.547, 6.221], [-3.785, 5.036, 6.228], [2.526, 5.045, 7.114], [0.005, 5.031, 7.107], [2.511, 2.511, 7.111], [-0.015, 7.543, 7.115], [-2.519, 5.035, 7.11], [-2.521, 2.525, 7.116], [-0.003, -0.001, 7.129], [-0.01, 2.515, 7.12], [2.515, 3.776, 7.988], [0.014, 3.779, 7.996], [0.0, 6.286, 7.994], [-2.522, 3.783, 7.997], [-0.011, 8.801, 7.992], [2.519, 6.312, 8.006], [-2.525, 6.285, 8.003], [-0.003, 1.261, 8.03], [1.277, 3.748, 8.895], [1.256, 6.266, 8.893], [3.76, 3.797, 8.888], [-1.263, 6.319, 8.891], [-1.236, 3.826, 8.893], [1.236, 8.76, 8.898], [-1.268, 1.294, 8.936], [-3.772, 6.253, 8.932], [-1.235, 7.613, 9.688], [1.228, 4.972, 9.688], [3.723, 5.096, 9.73], [1.306, 2.447, 9.732], [-1.298, 5.104, 9.75], [1.296, 7.478, 9.75], [-1.191, 2.652, 9.786], [-3.833, 4.9, 9.788], [-2.518, 3.77, 11.238], [1.547, 5.816, 11.547], [-1.544, 6.757, 11.545], [0.403, 2.785, 11.573], [4.632, 4.756, 11.571], [2.518, 3.77, 13.205], [-1.509, 1.733, 13.217], [-3.524, 5.807, 13.215], [-0.496, 4.778, 13.225], [0.498, 7.798, 13.225], [-2.515, 3.772, 14.829], [1.52, 5.792, 14.857], [-1.516, 6.788, 14.857], [0.5, 2.774, 14.861], [4.54, 4.77, 14.861], [-3.524, 5.783, 16.501], [0.506, 7.797, 16.504], [-0.504, 4.78, 16.503], [-1.51, 1.758, 16.502], [2.518, 3.771, 16.5], [4.533, 4.779, 18.143], [-1.511, 6.793, 18.146], [-2.516, 3.774, 18.139], [1.511, 5.789, 18.143], [0.504, 2.766, 18.143], [-3.524, 5.786, 19.783], [0.501, 7.8, 19.785], [-0.503, 4.781, 19.782], [-1.512, 1.758, 19.784], [2.515, 3.77, 19.781]]}, "structure_relaxed_in_r2scan": {"lattice_angstrom": [[5.035, 5.035, 0.0], [-5.035, 5.035, 0.0], [-1.505, -1.993, 34.58]], "species": ["Hf", "Hf", "Hf", "Hf", "Hf", "Os", "Os", "Os", "Os", "Os", "Hf", "Hf", "Hf", "Hf", "Hf", "N", "N", "N", "N", "N", "N", "N", "N", "C", "C", "C", "C", "C", "C", "C", "C", "C", "C", "C", "C", "C", "C", "C", "C", "C", "C", "C", "C", "C", "C", "C", "C", "C", "C", "C", "C", "C", "C", "C", "C", "C", "C", "C", "C", "C", "C", "C", "C", "C", "C", "C", "C", "C", "C", "C", "C", "C", "C", "C", "C", "C", "C", "C", "C", "C", "C", "C", "C", "C", "C", "C", "C", "C", "C", "C", "C", "C", "C", "C", "C", "C", "C", "C", "C", "C", "C", "C", "C", "C", "C", "C", "C", "C", "C", "C", "C", "C", "C", "C", "C", "C", "C", "C", "C", "C", "C", "C", "C", "C", "C", "C", "C", "C", "C", "C", "C", "C", "C", "C", "C", "C", "C", "C", "C", "C", "C", "C", "C", "C", "C", "C", "C", "C", "C", "C", "C", "C", "C", "C", "C", "C", "C", "C", "C", "C", "C", "C", "C", "C", "C", "C", "C", "C", "C", "C", "C", "C", "C", "C", "C", "N", "N", "N", "N", "N", "N", "N", "N", "Hf", "Hf", "Hf", "Hf", "Hf", "Os", "Os", "Os", "Os", "Os", "Hf", "Hf", "Hf", "Hf", "Hf", "Os", "Os", "Os", "Os", "Os", "Hf", "Hf", "Hf", "Hf", "Hf", "Os", "Os", "Os", "Os", "Os"], "cartesian_positions_angstrom": [[0.998, 1.734, -13.105], [-1.005, 5.772, -13.108], [-2.019, 2.747, -13.104], [2.012, 4.757, -13.104], [-0.003, 8.789, -13.066], [0.999, 6.775, -11.438], [-2.033, 7.784, -11.444], [4.03, 5.766, -11.434], [-3.008, 4.756, -11.441], [-0.004, 3.753, -11.437], [-0.987, 5.872, -9.81], [0.986, 1.642, -9.804], [-2.023, 2.796, -9.818], [2.006, 4.697, -9.813], [-0.001, 8.797, -9.511], [-3.88, 5.077, -8.021], [-1.157, 7.512, -8.018], [3.728, 5.018, -7.976], [1.295, 2.577, -7.96], [1.308, 7.574, -7.972], [-1.292, 4.981, -7.95], [1.229, 5.053, -7.911], [-1.231, 2.504, -7.91], [-2.492, 7.565, -7.168], [-2.542, 5.025, -7.168], [4.995, 5.058, -7.133], [0.01, 2.541, -7.123], [2.502, 5.036, -7.118], [0.04, 7.535, -7.131], [-2.502, 2.52, -7.115], [-0.01, 5.019, -7.118], [-2.518, 6.295, -6.261], [2.533, 3.772, -6.229], [-0.004, 1.273, -6.225], [-2.532, 3.785, -6.23], [-0.001, 8.815, -6.226], [2.519, 6.295, -6.218], [0.005, 6.286, -6.222], [0.002, 3.778, -6.212], [1.256, 8.817, -5.345], [-1.26, 1.27, -5.334], [-3.774, 6.293, -5.353], [-1.261, 6.297, -5.354], [3.781, 3.775, -5.343], [1.261, 6.289, -5.334], [-1.263, 3.786, -5.343], [1.265, 3.769, -5.341], [-3.773, 5.036, -4.45], [1.261, 2.515, -4.451], [-1.262, 7.554, -4.452], [-1.262, 5.041, -4.45], [3.78, 5.036, -4.448], [-1.265, 2.527, -4.444], [1.256, 7.558, -4.449], [1.265, 5.031, -4.446], [0.0, 0.0, -3.561], [0.0, 2.518, -3.561], [-2.518, 2.518, -3.561], [-2.518, 5.036, -3.561], [2.518, 2.518, -3.561], [2.518, 5.036, -3.561], [0.0, 5.036, -3.561], [0.0, 7.553, -3.561], [0.0, 1.259, -2.67], [0.0, 3.777, -2.67], [-2.518, 3.777, -2.67], [-2.518, 6.294, -2.67], [2.518, 3.777, -2.67], [2.518, 6.294, -2.67], [0.0, 6.294, -2.67], [0.0, 8.812, -2.67], [-3.777, 3.777, -1.78], [1.259, 1.259, -1.78], [-1.259, 1.259, -1.78], [-1.259, 3.777, -1.78], [-1.259, 6.294, -1.78], [3.777, 3.777, -1.78], [1.259, 3.777, -1.78], [1.259, 6.294, -1.78], [-3.777, 5.036, -0.89], [1.259, 2.518, -0.89], [-1.259, 2.518, -0.89], [-1.259, 5.036, -0.89], [-1.259, 7.553, -0.89], [3.777, 5.036, -0.89], [1.259, 5.036, -0.89], [1.259, 7.553, -0.89], [-2.518, 2.518, 0.0], [-2.518, 5.036, 0.0], [0.0, 0.0, 0.0], [0.0, 2.518, 0.0], [0.0, 5.036, 0.0], [0.0, 7.553, 0.0], [2.518, 2.518, 0.0], [2.518, 5.036, 0.0], [-2.518, 3.777, 0.89], [-2.518, 6.294, 0.89], [0.0, 1.259, 0.89], [0.0, 3.777, 0.89], [0.0, 6.294, 0.89], [0.0, 8.812, 0.89], [2.518, 3.777, 0.89], [2.518, 6.294, 0.89], [-1.259, 1.259, 1.78], [-1.259, 3.777, 1.78], [-3.777, 3.777, 1.78], [1.259, 1.259, 1.78], [1.259, 3.777, 1.78], [1.259, 6.294, 1.78], [-1.259, 6.294, 1.78], [3.777, 3.777, 1.78], [-1.259, 2.518, 2.67], [-1.259, 5.036, 2.67], [-3.777, 5.036, 2.67], [1.259, 2.518, 2.67], [1.259, 5.036, 2.67], [1.259, 7.553, 2.67], [-1.259, 7.553, 2.67], [3.777, 5.036, 2.67], [0.0, 0.0, 3.561], [0.0, 2.518, 3.561], [-2.518, 2.518, 3.561], [-2.518, 5.036, 3.561], [2.518, 2.518, 3.561], [2.518, 5.036, 3.561], [0.0, 5.036, 3.561], [0.0, 7.553, 3.561], [2.512, 3.775, 4.451], [-0.002, 3.777, 4.451], [2.521, 6.295, 4.45], [0.001, 1.26, 4.451], [-2.524, 6.293, 4.453], [-0.002, 6.294, 4.45], [-0.001, 8.812, 4.451], [-2.516, 3.778, 4.452], [1.261, 6.299, 5.337], [-1.262, 6.294, 5.34], [-3.778, 3.773, 5.342], [-1.258, 3.776, 5.346], [1.255, 3.781, 5.347], [-1.262, 8.809, 5.341], [3.78, 6.294, 5.344], [1.254, 1.256, 5.347], [1.263, 5.046, 6.231], [-1.259, 5.034, 6.23], [-1.26, 2.516, 6.236], [1.255, 7.555, 6.233], [3.78, 5.034, 6.232], [1.255, 2.516, 6.234], [-1.265, 7.547, 6.231], [-3.781, 5.033, 6.233], [2.526, 5.04, 7.122], [0.006, 5.034, 7.117], [2.509, 2.513, 7.125], [-0.009, 7.548, 7.122], [-2.522, 5.031, 7.124], [-2.518, 2.519, 7.127], [-0.001, 0.004, 7.137], [-0.003, 2.517, 7.137], [2.519, 3.777, 7.999], [0.012, 3.781, 8.011], [-0.002, 6.289, 7.999], [-2.518, 3.776, 8.013], [-0.01, 8.808, 8.007], [2.518, 6.305, 8.015], [-2.524, 6.281, 8.015], [-0.003, 1.26, 8.046], [1.28, 3.768, 8.908], [1.253, 6.277, 8.9], [3.76, 3.783, 8.906], [-1.257, 6.309, 8.899], [-1.238, 3.819, 8.918], [1.238, 8.769, 8.918], [-1.274, 1.288, 8.95], [-3.768, 6.265, 8.949], [-1.241, 7.579, 9.697], [1.243, 5.008, 9.698], [3.72, 5.072, 9.736], [1.315, 2.479, 9.736], [-1.277, 5.086, 9.762], [1.281, 7.501, 9.76], [-1.219, 2.622, 9.805], [-3.818, 4.931, 9.805], [-2.518, 3.775, 11.296], [1.568, 5.789, 11.602], [-1.564, 6.793, 11.601], [0.405, 2.788, 11.59], [4.633, 4.76, 11.59], [2.519, 3.774, 13.222], [-1.512, 1.744, 13.227], [-3.519, 5.804, 13.227], [-0.502, 4.776, 13.222], [0.506, 7.808, 13.222], [-2.516, 3.774, 14.851], [1.515, 5.79, 14.889], [-1.511, 6.793, 14.89], [0.501, 2.772, 14.889], [4.538, 4.776, 14.89], [-3.522, 5.787, 16.536], [0.509, 7.801, 16.538], [-0.505, 4.782, 16.537], [-1.51, 1.761, 16.536], [2.52, 3.774, 16.537], [4.535, 4.78, 18.182], [-1.509, 6.794, 18.189], [-2.516, 3.775, 18.176], [1.512, 5.789, 18.182], [0.505, 2.767, 18.181], [-3.522, 5.79, 19.828], [0.504, 7.802, 19.829], [-0.5, 4.784, 19.827], [-1.509, 1.759, 19.827], [2.518, 3.771, 19.827]]}}], "notes_on_the_results": {"notes": ["the search could add or remove atoms at the chemical potentials given, as if from a reservoir, and the interface energy includes what that gained; had the two crystals been their only source, with pure elements left over, the same cells would give 2.51 J/m², or less if those elements reacted in turn"]}, "run_times": ["structure search with the learned potential PET-MAD (213 atoms): 1,447 s on 16 vCPUs (AMD EPYC).", "r²SCAN relaxation in our DFT code (213 atoms): 346 s on 16 vCPUs (AMD EPYC).", "r²SCAN single point in our DFT code (213 atoms): 1,672 s on 16 vCPUs (Intel Xeon)."]}